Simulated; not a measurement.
{"formula": "CaP3", "space_group": "C2/m", "property": "electric field gradients and quadrupole couplings", "method": {"name": "r²SCAN", "program": "dft", "known_error": "In our tests on 74 crystals, 83 quadrupole couplings of various elements lay typically 10% from the measured ones, and within 25% four times in five, though small ones can be far off."}, "notes": ["The gradients are for atoms at rest. Vzz is the tensor's principal value of largest size. A coupling is the size of eQVzz/h, for the isotope's tabulated quadrupole moment Q (Stone, IAEA, INDC(NDS)-0833, 2021). A site's number counts its element's sites in the structure's order."], "caution": "Some of these results are doubtful; see the notes after them.", "values": {"sites": {"Ca": {"Vzz_1e21_V_per_m2": 1.78, "asymmetry": 0.91, "Vzz_axis": "at 75° to its shortest bond (to P)", "isotope": "43Ca", "quadrupole_coupling_size_MHz": 1.75, "highest_NQR_line_MHz": 0.342}, "P1": {"Vzz_1e21_V_per_m2": -8.93, "asymmetry": 0.21}, "P2": {"Vzz_1e21_V_per_m2": -9.52, "asymmetry": 0.78}}}, "structure": {"cell": {"a": 11.104, "b": 7.363, "c": 4.342, "beta": 112.33}, "sites": [["Ca", "4i", 0.1823, 0, 0.0491], ["P", "4i", 0.3994, 0, 0.8042], ["P", "8j", 0.0934, 0.2541, 0.4671]], "relaxed_in": "r²SCAN", "starting_structure": "a calculated one from the Alexandria database"}, "ground_state": {"method": "r²SCAN", "program": "dft", "energy_above_hull_meV_per_atom": 34, "magnetic_order": "none"}, "notes_on_the_results": {"notes": ["Where the asymmetry is near 1, Vzz's sign and axis say little.", "The remaining notes are on the crystal's structure and ground state.", "The crystal lies 34 meV per atom above another structure of this formula, one from the Materials Project in space group P-1.", "At its size, the gap in r²SCAN is typically 20 to 40% too narrow, by our tests, and can be under half the real one."]}, "run_times": {"this_property": ["r²SCAN single point with electric field gradients (8 atoms, 288 k-points): 10 s on 4 vCPUs (Intel Xeon)."]}}